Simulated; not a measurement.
{"layers_of": "Ni", "formula": "Ni", "series": "Only the coverage changes.", "face": "NiSi(111)", "about": "Part of a network of reactions for the thermal atomic layer deposition of NiSi on itself. The slab was cut from the crystal at rev-vdW-DF2's lattice (a = 5.156, b = 3.364, c = 5.600 Å), and is 8.2 Å thick, with its lowest 57% of atoms held and Ni and Si outermost. In rev-vdW-DF2 it had the lowest surface energy, by only 1 to 3%, of 39 endings of 9 low-index faces that aren't polar, each in its smallest cell, at chemical potentials midway between those of the film's equilibria with its two neighbouring solids. In rev-vdW-DF2's tests of this slab with Cl, CO and an adatom, a finer k-mesh than the energies' moved an energy of adsorption by up to 0.01 eV (0.8%), a wider cell (where the site was the same) by 0.009 eV (0.7%), and more held layers by 0.03 eV (2.3%), where the percentages are of those energies' mean size.", "method": "Plane-wave PAW DFT in our DFT code. rev-vdW-DF2 made the structures and vibrations, from starts that learned potentials proposed, and r²SCAN+rVV10, optB88-vdW and RPBE are single points on those structures. optB88-vdW is close kin to rev-vdW-DF2, so their agreement shows little. RPBE has no dispersion, so it binds large fragments too weakly, to the slab and to each other. A star marks what is adsorbed. Energies are electronic, with no zero-point energy unless they say so. PET-MAD ran with D3 dispersion. The slab is Ni42Si48, with its lowest 51 atoms held, in a cell of 1.16 nm² by 25 Å, with a dipole correction. Its k-mesh is 2×2 shifted for structures and 3×3 shifted for energies, which are extrapolated from a Gaussian smearing of 0.2 eV. Each energy had a search for lower electronic states. rev-vdW-DF2's also tested for a magnet, and the other methods have spin only where it found one. But r²SCAN+rVV10, which favours magnets, was tried with spin on this layer in any case. Each layer is the lowest that was found with every copy whole and touching the slab, and with no atom of the slab over about 1.8 Å from its site. It has to repeat with the cell, so an order that doesn't fit is missed. Copies may not come within bonding distance, of about 1.25 single bonds, except by metal, Si or B atoms, or as bare P. Nothing here tests a layer against breaking up, or against a compound of the film.", "known_errors": ["Against 9 binding energies of H, O and small molecules on Ru, Rh and Ir, derived from measurements, the mean absolute error was 0.33 eV (29% of the mean size) in rev-vdW-DF2, 0.49 (43%) in r²SCAN+rVV10, 0.33 (29%) in optB88-vdW and 0.29 (25%) in RPBE. In rev-vdW-DF2, all of them were too strong. RPBE's error is mostly that of NH₃ and two alkanes, which it binds too weakly or not at all. In rev-vdW-DF2, 7 differences between them of over 0.2 eV (0.61 on average) were 25% off, and 100% had the right sign. So rev-vdW-DF2 missed our pass mark (0.2 eV and 25%, with differences under 50% off and 85% right in sign). Trends between faces are barely tested. No measured case had a halogen, a precursor or a large ligand, or was on Mo or a compound.", "Against the 7 densest layers seen in vacuum on Ru and Rh, the mean absolute error was 0.10 of a layer (17% of the mean size) in rev-vdW-DF2, 0.14 (23%) in r²SCAN+rVV10, 0.10 (17%) in optB88-vdW and 0.08 (14%) in RPBE. Ours end where one more molecule binds by under 30 kT, partly at assumed temperatures, and Cl's and Br's were 56% and 31% too dense in rev-vdW-DF2, though slow sticking may limit the measured ones. Against 2 measured falls of binding with coverage on Ru, the mean absolute error was 0.18 eV (41% of the mean size) in rev-vdW-DF2, 0.15 (34%) in r²SCAN+rVV10, 0.18 (40%) in optB88-vdW and 0.07 (16%) in RPBE. So rev-vdW-DF2 met our pass mark (20% in the layers, and 0.2 eV and 50% in the falls). No measured case was of a large ligand, or on Mo or a compound.", "For 42 random fragments and faces, a search twice as long from another seed differed by 0.010 eV a copy on average over 216 counts (4% of their mean change with coverage), and 0.24 at worst, where no atom of the slab had moved by over 0.8 Å. Where one had, it was 0.037 eV a copy on average over 69 counts (11% of their mean change with coverage), and 0.23 at worst.", "In 54 random cases with no spin in the narrower cells, VASP's r²SCAN+rVV10 gave the changes in a copy's mean energy with coverage within 0.011 eV of this program's on average (2.4% of their mean size), and 0.05 eV at worst."], "search": "At each count the learned potential PET-MAD began 64 to 112 relaxations, of ordered and random arrangements and of changes to the lowest. Another learned potential also ranked the lowest, with short anneals. DFT relaxed up to 4 of each count, and a lower one may exist.", "reaction": "Ni(solid) → Ni*", "how_to_read": "A further copy's energy is the mean for those added since the row before. Structures have z from the clean slab's highest atom. Only the last listed copy vibrates, with everything else still, and it needn't be a typical one.", "clean_face_in_rev-vdW-DF2": {"sides_Å": [[12.21, 0.0], [-3.64, 9.48]], "repeats_of_its_smallest_cell": 3, "work_function_eV": 4.92, "highest_atoms_Å": "Ni -0.80 9.46 -1.69; Ni 4.48 6.30 -1.69; Ni 9.76 3.14 -1.69; Ni 3.29 2.61 -1.37; Ni 4.93 8.94 -1.37; Ni -2.00 5.78 -1.37; Si 1.27 3.45 -0.60; Si 6.56 0.29 -0.60; Si 8.20 6.61 -0.60; Ni 5.72 2.53 -0.51; Ni 7.36 8.85 -0.51; Ni 0.44 5.69 -0.52; Si 0.93 0.04 -0.30; Si 2.57 6.36 -0.30; Si 7.86 3.20 -0.30; Si 4.21 4.40 -0.20; Si 9.50 1.24 -0.20; Si -1.07 7.57 -0.20; Ni 1.14 8.19 -0.25; Ni 6.43 5.03 -0.25; Ni -0.50 1.86 -0.25; Si 4.20 0.91 0.00; Si 5.84 7.23 0.00; Si -1.08 4.07 0.00"}, "layers": [{"copies": 1, "per_nm²": 0.9, "each_further_copy_eV": {"rev-vdW-DF2": -0.51, "r²SCAN+rVV10": -0.51, "optB88-vdW": -0.49, "RPBE": -0.59, "range": "0.10 eV, 19% of their mean size (0.02 eV without RPBE)", "signs": "agree"}, "in_rev-vdW-DF2": {"copies_by_their_bonds": {"Ni to 3 Ni and 3 Si": 1}, "bonds_to_the_slab_Å": {"Ni–Ni": "2.44 to 2.76", "Ni–Si": "2.20 to 2.26"}, "mean_bader_charge_e": -0.32, "work_function_eV": 4.92, "largest_move_of_a_slab_atom_Å": 0.2, "the_last_copy's_wavenumbers_cm-1": "156 212 222", "structure_Å": "Ni 2.07 1.64 0.40"}}, {"copies": 3, "per_nm²": 2.6, "each_further_copy_eV": {"rev-vdW-DF2": -0.55, "r²SCAN+rVV10": -0.56, "optB88-vdW": -0.52, "RPBE": -0.62, "range": "0.10 eV, 18% of their mean size (0.04 eV without RPBE)", "signs": "agree"}, "mean_of_all_copies_eV": {"rev-vdW-DF2": -0.53, "r²SCAN+rVV10": -0.54, "optB88-vdW": -0.51, "RPBE": -0.61}, "in_rev-vdW-DF2": {"copies_by_their_bonds": {"Ni to 3 Ni and 3 Si": 3}, "bonds_to_the_slab_Å": {"Ni–Ni": "2.46 to 2.77", "Ni–Si": "2.20 to 2.25"}, "to_the_nearest_other_copy_Å": "6.15 to 6.16", "mean_bader_charge_e": -0.32, "work_function_eV": 4.92, "largest_move_of_a_slab_atom_Å": 0.23, "the_last_copy's_wavenumbers_cm-1": "154 217 223", "structure_Å": "Ni 8.99 4.78 0.40; Ni 2.07 1.62 0.40; Ni 3.71 7.94 0.40"}}, {"copies": 6, "per_nm²": 5.2, "each_further_copy_eV": {"rev-vdW-DF2": -0.11, "r²SCAN+rVV10": -0.05, "optB88-vdW": -0.1, "RPBE": -0.14, "range": "0.09 eV, of values near zero (0.06 eV without RPBE)", "signs": "agree"}, "mean_of_all_copies_eV": {"rev-vdW-DF2": -0.32, "r²SCAN+rVV10": -0.3, "optB88-vdW": -0.31, "RPBE": -0.38}, "in_rev-vdW-DF2": {"copies_by_their_bonds": {"Ni to 1 Ni and 3 Si": 3, "Ni to 2 Ni and 3 Si": 3}, "bonds_to_the_slab_Å": {"Ni–Ni": "2.48 to 2.69", "Ni–Si": "2.19 to 2.25"}, "to_the_nearest_other_copy_Å": "2.63", "contacts_of_bonding_length_between_copies": {"Ni–Ni": 3}, "mean_bader_charge_e": -0.41, "work_function_eV": 4.71, "largest_move_of_a_slab_atom_Å": 0.19, "the_last_copy_is_bonded": "Ni to 2 Ni and 3 Si", "the_last_copy's_wavenumbers_cm-1": "164 211 214", "structure_Å": "Ni 2.37 4.42 0.85; Ni 7.65 1.26 0.85; Ni 9.01 4.99 0.50; Ni -2.91 7.59 0.85; Ni 3.72 8.15 0.50; Ni 2.08 1.83 0.50"}}, {"copies": 9, "per_nm²": 7.8, "each_further_copy_eV": {"rev-vdW-DF2": -0.05, "r²SCAN+rVV10": -0.02, "optB88-vdW": 0.0, "RPBE": -0.11, "range": "0.11 eV, of values near zero (0.05 eV without RPBE)", "signs": "too near zero to tell"}, "mean_of_all_copies_eV": {"rev-vdW-DF2": -0.23, "r²SCAN+rVV10": -0.21, "optB88-vdW": -0.2, "RPBE": -0.29}, "in_rev-vdW-DF2": {"copies_by_their_bonds": {"Ni to 1 Ni and 3 Si": 6, "Ni to 2 Ni and 3 Si": 3}, "bonds_to_the_slab_Å": {"Ni–Ni": "2.52 to 2.76", "Ni–Si": "2.21 to 2.29"}, "to_the_nearest_other_copy_Å": "2.45 to 2.50", "contacts_of_bonding_length_between_copies": {"Ni–Ni": 9}, "mean_bader_charge_e": -0.32, "work_function_eV": 4.85, "largest_move_of_a_slab_atom_Å": 0.23, "the_last_copy_is_bonded": "Ni to 2 Ni and 3 Si", "the_last_copy's_wavenumbers_cm-1": "157 178 243", "structure_Å": "Ni 2.38 4.47 0.86; Ni 2.11 1.96 0.60; Ni 9.03 5.12 0.60; Ni -2.90 7.63 0.86; Ni 7.66 1.30 0.86; Ni 9.64 2.81 1.12; Ni -0.92 9.13 1.13; Ni 4.36 5.97 1.13; Ni 3.75 8.28 0.60"}}, {"copies": 12, "per_nm²": 10.4, "each_further_copy_eV": {"rev-vdW-DF2": 0.21, "r²SCAN+rVV10": 0.32, "optB88-vdW": 0.24, "RPBE": 0.11, "range": "0.21 eV, 95% of their mean size (0.11 eV without RPBE)", "signs": "agree"}, "mean_of_all_copies_eV": {"rev-vdW-DF2": -0.12, "r²SCAN+rVV10": -0.07, "optB88-vdW": -0.09, "RPBE": -0.19}, "in_rev-vdW-DF2": {"copies_by_their_bonds": {"Ni to 1 Ni and 3 Si": 6, "Ni to 2 Ni and 3 Si": 3, "Ni to 1 Ni and 2 Si": 3}, "bonds_to_the_slab_Å": {"Ni–Ni": "2.56 to 2.73", "Ni–Si": "2.19 to 2.33"}, "to_the_nearest_other_copy_Å": "2.42 to 2.48", "contacts_of_bonding_length_between_copies": {"Ni–Ni": 15}, "mean_bader_charge_e": -0.27, "work_function_eV": 4.89, "largest_move_of_a_slab_atom_Å": 0.33, "the_last_copy_is_bonded": "Ni to 1 Ni and 3 Si", "the_last_copy's_wavenumbers_cm-1": "169 180 210", "structure_Å": "Ni 3.74 8.32 0.66; Ni 2.10 2.00 0.66; Ni 9.02 5.16 0.66; Ni 9.27 7.65 0.87; Ni 3.99 10.82 0.87; Ni 2.35 4.49 0.87; Ni 5.86 9.37 1.39; Ni 4.22 3.04 1.39; Ni -1.06 6.21 1.39; Ni 4.36 5.90 1.17; Ni -0.92 9.06 1.17; Ni 9.64 2.74 1.17"}}, {"copies": 15, "per_nm²": 13.0, "mean_of_all_copies_eV": {"rev-vdW-DF2": -0.06, "r²SCAN+rVV10": -0.02, "optB88-vdW": -0.04, "RPBE": -0.1}, "in_rev-vdW-DF2": {"copies_by_their_bonds": {"Ni to 2 Ni and 3 Si": 4, "Ni to 1 Ni and 3 Si": 3, "Ni to 4 Ni and 4 Si": 3, "Ni to 1 Ni and 4 Si": 1, "Ni to 5 Ni and 4 Si": 1, "Ni to 3 Si": 1, "Ni to 1 Ni and 1 Si": 1, "Ni to 1 Ni and 2 Si": 1}, "bonds_to_the_slab_Å": {"Ni–Ni": "2.37 to 2.71", "Ni–Si": "2.17 to 2.73"}, "to_the_nearest_other_copy_Å": "2.30 to 2.56", "contacts_of_bonding_length_between_copies": {"Ni–Ni": 21}, "copies_under_a_slab_atom": 4, "mean_bader_charge_e": -0.28, "work_function_eV": 5.01, "largest_move_of_a_slab_atom_Å": 1.59, "the_last_copy_is_bonded": "Ni to 1 Ni and 2 Si", "the_last_copy's_wavenumbers_cm-1": "183 209 226", "structure_Å": "Ni 3.92 8.74 0.98; Ni 4.18 6.21 1.40; Ni 2.39 0.34 0.83; Ni -2.33 8.05 -0.67; Ni 2.57 2.91 0.86; Ni 9.33 3.35 1.05; Ni 1.08 1.78 -0.84; Ni 10.16 5.76 0.89; Ni 8.08 4.49 -0.84; Ni 2.84 8.12 -1.17; Ni 8.93 7.83 1.64; Ni 4.93 3.45 1.54; Ni 6.65 9.19 1.48; Ni 6.40 6.93 2.12; Ni 8.01 5.34 1.73"}}, {"copies": 18, "per_nm²": 15.5, "mean_of_all_copies_eV": {"rev-vdW-DF2": -0.02, "r²SCAN+rVV10": 0.04, "optB88-vdW": 0.0, "RPBE": -0.07}, "in_rev-vdW-DF2": {"copies_by_their_bonds": {"Ni to 1 Ni and 3 Si": 6, "Ni to 1 Ni and 2 Si": 3, "Ni to 3 Si": 2, "Ni to 2 Ni and 1 Si": 2, "Ni to 2 Ni and 3 Si": 2, "Ni to 2 Ni and 2 Si": 2, "Ni to 5 Ni and 4 Si": 1}, "bonds_to_the_slab_Å": {"Ni–Ni": "2.35 to 2.77", "Ni–Si": "2.15 to 2.48"}, "to_the_nearest_other_copy_Å": "2.34 to 2.58", "contacts_of_bonding_length_between_copies": {"Ni–Ni": 33}, "copies_under_a_slab_atom": 1, "mean_bader_charge_e": -0.28, "work_function_eV": 5.03, "largest_move_of_a_slab_atom_Å": 1.49, "the_last_copy_is_bonded": "Ni to 5 Ni and 4 Si", "the_last_copy's_wavenumbers_cm-1": "249 299 311", "structure_Å": "Ni 7.24 7.19 1.56; Ni -2.49 7.09 1.51; Ni -1.12 9.04 1.25; Ni 12.21 -0.19 1.55; Ni 8.26 5.02 1.34; Ni 6.01 9.30 1.38; Ni 1.78 1.97 0.96; Ni -0.06 6.49 1.57; Ni -0.06 3.80 1.25; Ni 6.44 3.30 1.72; Ni 4.24 5.91 1.42; Ni 5.53 0.88 1.45; Ni 9.76 2.87 1.15; Ni 4.09 2.98 1.40; Ni 3.59 8.43 0.91; Ni 7.80 1.32 1.09; Ni 2.22 4.48 1.11; Ni 8.17 4.98 -1.24"}}, {"copies": 21, "per_nm²": 18.1, "mean_of_all_copies_eV": {"rev-vdW-DF2": -0.02, "r²SCAN+rVV10": 0.03, "optB88-vdW": -0.01, "RPBE": -0.06}, "in_rev-vdW-DF2": {"copies_by_their_bonds": {"Ni to 1 Ni and 3 Si": 9, "Ni to 1 Ni and 2 Si": 6, "Ni to 5 Ni and 4 Si": 3, "Ni to 1 Ni and 4 Si": 3}, "bonds_to_the_slab_Å": {"Ni–Ni": "2.42 to 2.71", "Ni–Si": "2.19 to 2.47"}, "to_the_nearest_other_copy_Å": "2.35 to 2.59", "contacts_of_bonding_length_between_copies": {"Ni–Ni": 42}, "copies_under_a_slab_atom": 3, "mean_bader_charge_e": -0.28, "work_function_eV": 5.0, "largest_move_of_a_slab_atom_Å": 1.26, "the_last_copy_is_bonded": "Ni to 1 Ni and 4 Si", "the_last_copy's_wavenumbers_cm-1": "151 207 255", "structure_Å": "Ni 11.25 0.77 2.03; Ni 7.29 1.64 1.54; Ni 0.25 2.88 1.37; Ni -0.54 5.03 1.91; Ni 8.06 4.88 -1.08; Ni 5.97 3.93 2.03; Ni 7.17 6.04 1.37; Ni 6.38 8.19 1.91; Ni 4.14 8.52 1.04; Ni 1.14 1.72 -1.08; Ni 2.01 4.80 1.54; Ni 2.50 2.20 1.04; Ni 4.74 1.87 1.90; Ni 1.89 9.20 1.37; Ni 8.94 7.96 1.54; Ni 0.69 7.09 2.03; Ni 2.78 8.04 -1.08; Ni -0.78 9.20 1.54; Ni 4.50 6.04 1.55; Ni 9.78 2.88 1.54; Ni 9.43 5.36 1.04"}}, {"copies": 27, "per_nm²": 23.3, "mean_of_all_copies_eV": {"rev-vdW-DF2": 0.04, "r²SCAN+rVV10": 0.1, "optB88-vdW": 0.06, "RPBE": 0.01}, "in_rev-vdW-DF2": {"copies_by_their_bonds": {"Ni to 1 Ni and 3 Si": 9, "Ni to 1 Si": 5, "Ni to 1 Ni and 2 Si": 4, "Ni to 5 Ni and 4 Si": 3, "Ni to 2 Si": 2, "Ni to 1 Ni and 4 Si": 2, "Ni to 4 Ni and 4 Si": 1, "Ni to 4 Si": 1}, "bonds_to_the_slab_Å": {"Ni–Ni": "2.38 to 2.75", "Ni–Si": "2.15 to 2.84"}, "to_the_nearest_other_copy_Å": "2.31 to 2.65", "contacts_of_bonding_length_between_copies": {"Ni–Ni": 66}, "copies_under_a_slab_atom": 4, "mean_bader_charge_e": -0.22, "work_function_eV": 4.8, "largest_move_of_a_slab_atom_Å": 1.59, "the_last_copy_is_bonded": "Ni to 1 Si", "the_last_copy's_wavenumbers_cm-1": "133 152 200", "structure_Å": "Ni 6.36 8.14 1.89; Ni 1.82 9.20 1.60; Ni 8.96 0.63 2.80; Ni 2.86 7.83 -0.97; Ni 4.48 6.01 1.70; Ni 7.18 1.62 1.61; Ni 11.23 0.69 2.02; Ni 3.01 5.24 -0.46; Ni 0.50 7.05 2.14; Ni 7.07 5.95 1.28; Ni 9.66 2.76 1.53; Ni 4.53 1.83 2.10; Ni 1.78 4.89 1.77; Ni 8.82 7.95 1.56; Ni 5.89 3.80 2.00; Ni -0.91 8.99 1.49; Ni 8.02 4.89 -1.08; Ni -0.70 4.95 2.15; Ni 0.26 2.84 1.74; Ni 2.40 1.90 0.91; Ni 8.14 4.16 2.75; Ni 9.37 5.33 1.06; Ni -1.78 6.93 2.85; Ni 1.24 0.83 2.74; Ni 1.16 1.74 -1.21; Ni 4.11 8.54 1.25; Ni 2.49 2.94 2.98"}}], "denser_layers": "The search stopped at our limit of 24 copies a nm². The last rows may lie past any real saturation.", "unevenness": "In rev-vdW-DF2 these counts lie above patches of a thinner and a denser layer: 12 (0.25 eV a cell), 15 (0.44 eV a cell), 18 (0.49 eV a cell). Either the copies gather into islands, or the denser layer rebuilds the face, or the cell or the search missed a lower arrangement.", "lower_structures": ["In rev-vdW-DF2, with 18 in the cell, a start in which one of the slab's atoms left its site ended 0.11 eV a cell lower, so that layer is at best metastable.", "In rev-vdW-DF2, with 21 in the cell, a start in which one of the slab's atoms left its site ended 0.19 eV a cell lower, so that layer is at best metastable.", "In rev-vdW-DF2, with 27 in the cell, a start in which one of the slab's atoms left its site ended 0.68 eV a cell lower, so that layer is at best metastable."], "whether_the_methods_agree_on_further_copies": {"margin_eV": 0.05, "on_each_member's_sign": {"agree": 4, "disagree": 0, "too_close_to_tell": 1}, "on_each_pair's_order": {"agree": 8, "disagree": 0, "too_close_to_tell": 2}}, "doubts": ["Some of these results are doubtful; see the notes after them."], "notes_on_the_results": {"doubts": ["The layer of 21 has a moment in r²SCAN+rVV10 that differs from rev-vdW-DF2's by over 2 μB, so that energy may include the slab's own magnetism.", "The layer of 27 has a moment in r²SCAN+rVV10 that differs from rev-vdW-DF2's by over 2 μB, so that energy may include the slab's own magnetism.", "With 15, 18, 21, 27 in the cell, atoms of the slab move by up to 1.6 Å, which the listed structures don't show. So those energies include a lifting of atoms or a rebuilding of the face, which wasn't searched for itself. They can lie several eV a cell above the lowest, so no further copy's energy is listed between such a row and the next."]}, "run_times": ["a search for a fragment's layers with the learned potential PET-MAD (117 atoms): 2,787 s on 16 vCPUs (AMD EPYC).", "anneals by molecular dynamics, and relaxations with a learned potential, and not DFT, 9 runs (91 to 117 atoms): 84 to 132 s each on one shared H100.", "relaxations with a learned potential, and not DFT, 9 runs (91 to 117 atoms): 1 to 3 s each on one shared H100.", "rev-vdW-DF2 relaxation of a slab in our DFT code, 34 runs (90 to 117 atoms): 40 to 743 s each on 16 vCPUs (AMD EPYC, Intel Xeon).", "rev-vdW-DF2 single point on a slab in our DFT code, with a search for lower electronic states, 11 runs (90 to 117 atoms): 27 to 587 s each on 16 vCPUs (AMD EPYC).", "r²SCAN+rVV10 single point on a slab in our DFT code, with a search for lower electronic states, 14 runs (90 to 117 atoms): 126 to 527 s each on 16 vCPUs (AMD EPYC, Intel Xeon).", "optB88-vdW single point on a slab in our DFT code, with a search for lower electronic states, 10 runs (90 to 117 atoms): 43 to 107 s each on 16 vCPUs (AMD EPYC).", "RPBE single point on a slab in our DFT code, with a search for lower electronic states, 10 runs (90 to 117 atoms): 29 to 71 s each on 16 vCPUs (AMD EPYC).", "rev-vdW-DF2 force constants of an adsorbate by finite differences in our DFT code, 9 runs (91 to 117 atoms): 100 to 185 s each on 16 vCPUs (AMD EPYC).", "r²SCAN+rVV10 single point on a slab in our DFT code, with a search for lower electronic states, 5 runs (102 to 117 atoms): 492 to 1,871 s each on 32 vCPUs (AMD EPYC, Intel Xeon)."]}